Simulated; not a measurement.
{"fragment": "AlH3", "formula": "AlH3", "face": "Ni₂Al₃(10-11)", "about": "Part of a network of reactions for the thermal atomic layer deposition of Ni2Al3 on itself. The slab was cut from the crystal at rev-vdW-DF2's lattice (a = 4.023, c = 4.895 Å), and is 8.5 Å thick, with its lowest 56% of atoms held and Al outermost. In rev-vdW-DF2 it had the lowest surface energy of 27 endings of 9 low-index faces that aren't polar, each in its smallest cell, at chemical potentials midway between those of the film's equilibria with its two neighbouring solids. In rev-vdW-DF2's tests of this slab with Cl, CO and an adatom, a finer k-mesh than the energies' moved an energy of adsorption by up to 0.01 eV (0.9%), a wider cell (where the site was the same) by 0.01 eV (0.9%), and more held layers by 0.04 eV (2.9%), where the percentages are of those energies' mean size.", "method": "Plane-wave PAW DFT. rev-vdW-DF2 made the structures and vibrations, from starts that learned potentials proposed, and r²SCAN+rVV10, optB88-vdW and RPBE are single points on those structures. optB88-vdW is close kin to rev-vdW-DF2, so their agreement shows little, and RPBE has no dispersion, so it binds large fragments too weakly. A star marks what is adsorbed. Each fragment is alone in its cell on a clean face, where a film that grows is crowded and rough. Energies are electronic, with no zero-point energy unless they say so. The slab is Al60Ni30, with its lowest 50 atoms held, in a cell of 1.21 nm² by 25 Å, with a dipole correction. Its k-mesh is 2×2 shifted for structures and 3×3 for energies, which are extrapolated from a Gaussian smearing of 0.2 eV. Each energy had a search for lower electronic states. rev-vdW-DF2's also tested for a magnet, and the other methods have spin only where it found one. Free molecules and solids were relaxed in rev-vdW-DF2 too, in cells and meshes of their own, and each method has one cutoff for them and the slab. Atoms count as bonded within 1.22 times the sum of their covalent radii plus 0.1 Å, and hollows of different stacking aren't told apart. Wavenumbers are with the slab held still, so by the reduced mass the stretch of a bond to one of its atoms is too low, by up to about half where that atom is much the lighter.", "search": "The learned potential PET-MAD relaxed 32 starts, which were made by docking it at random sites. It then tried 16 changes to the lowest. Another learned potential relaxed 96 more starts. DFT relaxed 5 of the proposed structures.", "known_errors": ["Against 9 binding energies of H, O and small molecules on Ru, Rh and Ir, derived from measurements, the mean absolute error was 0.33 eV (29% of the mean size) in rev-vdW-DF2, 0.49 (43%) in r²SCAN+rVV10, 0.33 (29%) in optB88-vdW and 0.29 (25%) in RPBE. In rev-vdW-DF2, all of them were too strong. RPBE's error is mostly that of NH₃ and two alkanes, which it binds too weakly or not at all. In rev-vdW-DF2, 7 differences between them of over 0.2 eV (0.61 on average) were 25% off, and 100% had the right sign. So rev-vdW-DF2 missed our pass mark (0.2 eV and 25%, with differences under 50% off and 85% right in sign). Trends between faces are barely tested. No measured case had a halogen, a precursor or a large ligand, or was on Mo or a compound.", "In all 26 whole reactions that were checked against tabulated enthalpies (of metal halides, carbonyls and RuO₄), all four methods put the way from the gaseous precursor to the film too far uphill, by a mean 1.6 to 1.9 eV a molecule (47% to 57% of the mean size). Their spread doesn't show this error, and how it's shared among the steps is unknown.", "A random 75 early fragments were searched again, about three times as hard and from another seed. In rev-vdW-DF2 that found a state over 0.1 eV lower (3% of a mean formation energy) in 6 of them, by at most 0.8 eV. The larger ones among them had had about 50 to 65 starts on PET-MAD, where later ones have 112."], "first_starts_that_became_something_else_on_PET-MAD": {"AlH2* + H*": 4}, "adsorption_energy_eV": {"reaction": "AlH3(g) → AlH3*", "rev-vdW-DF2": -2.38, "r²SCAN+rVV10": -2.67, "optB88-vdW": -2.32, "RPBE": -1.95, "range": "0.72 eV, 31% of their mean size (0.35 eV without RPBE)", "signs": "agree"}, "formation_energy_eV": {"reaction": "Al(solid) + 1.5 H2(g) → AlH3*", "rev-vdW-DF2": -0.99, "r²SCAN+rVV10": -1.12, "optB88-vdW": -1.11, "RPBE": -0.66, "range": "0.46 eV, 47% of their mean size (0.13 eV without RPBE)", "signs": "agree"}, "desorption": {"about": "Whole, by detailed balance with an ideal gas, assuming that every collision sticks with no barrier, on 15 sites a nm². It may react sooner. The adsorbate's atoms vibrate harmonically on a rigid slab, with imaginary modes and those under 50 cm⁻¹ raised to that, which understates the entropy of what is loosely bound.", "°C": [200, 300, 400], "rev-vdW-DF2_zero_point_change_on_adsorbing_eV": 0.09, "free_energy_of_adsorption_at_10_Pa_eV": {"rev-vdW-DF2": [-1.09, -0.84, -0.58], "r²SCAN+rVV10": [-1.39, -1.13, -0.88], "optB88-vdW": [-1.04, -0.78, -0.53], "RPBE": [-0.67, -0.42, -0.16]}, "log10_rate_constant_per_s": {"rev-vdW-DF2": [-7.5, -3.2, -0.3], "r²SCAN+rVV10": [-10.7, -5.9, -2.5], "optB88-vdW": [-6.9, -2.8, 0.1], "RPBE": [-3.0, 0.5, 2.9], "range": [7.7, 6.4, 5.4], "range_without_RPBE": [3.8, 3.1, 2.6]}}, "in_rev-vdW-DF2": {"bonded": "Al to 4 Al and 1 Ni; H to 1 Al (×3)", "bonds_to_the_slab_Å": {"Al1–Al(s)": [2.58, 2.71, 2.71, 2.77], "Al1–Ni(s)": [2.84], "H2–Al(s)": [1.71], "H3–Al(s)": [1.84], "H4–Al(s)": [1.71]}, "own_bonds_Å": {"Al1–H2": 1.86, "Al1–H3": 1.74, "Al1–H4": 1.86}, "bader_charge_e": -1.37, "bader_charges_e": {"Al1": 1.08, "H2": -0.82, "H3": -0.81, "H4": -0.82}, "work_function_eV": {"clean": 3.87, "with_it": 4.06}, "d_band_centre_of_the_bonded_atoms_when_clean_eV": -2.25, "largest_move_of_a_slab_atom_Å": 0.21, "wavenumbers_cm-1": "193 224 241 528 608 743 907 963 1013 1279 1351 1353", "poses_and_their_eV_above_it_on_the_structures_mesh": [["Al to 4 Al; H to 1 Al (×2)", -0.02], ["Al to 4 Al and 1 Ni; H to 1 Al (×3)", 0.0], ["Al to 4 Al; H to 1 Al (×3)", 0.13], ["Al to 4 Al; H to 1 Al (×2)", 0.17], ["Al to 3 Al; H to 1 Al (×2)", 0.26]], "structure_Å": "Al1 0.00 0.00 1.74; H2 1.49 -1.10 1.74; H3 -0.89 -1.49 1.88; H4 -1.68 0.79 1.74; Ni(s) -0.08 -0.13 -1.10; Al(s) -1.14 -1.92 0.11; Al(s) -1.99 0.79 0.06; Al(s) 1.64 -1.38 0.06; Al(s) 1.04 1.73 0.12"}, "run_times": ["a search for a fragment's poses with the learned potential PET-MAD (94 atoms): 124 s on 16 vCPUs (AMD EPYC).", "relaxations with a learned potential, and not DFT (94 atoms): 17 s on one shared H100.", "rev-vdW-DF2 relaxation of a slab, 6 runs (90 to 94 atoms): 31 to 77 s each on 16 vCPUs (AMD EPYC, Intel Xeon).", "rev-vdW-DF2 single point on a slab, with a search for lower electronic states, 4 runs (90 to 94 atoms): 43 to 650 s each on 16 vCPUs (AMD EPYC, Intel Xeon).", "r²SCAN+rVV10 single point on a slab, with a search for lower electronic states, 2 runs (90 to 94 atoms): 135 to 180 s each on 16 vCPUs (AMD EPYC, Intel Xeon).", "optB88-vdW single point on a slab, with a search for lower electronic states, 2 runs (90 to 94 atoms): 32 to 95 s each on 16 vCPUs (AMD EPYC, Intel Xeon).", "RPBE single point on a slab, with a search for lower electronic states, 2 runs (90 to 94 atoms): 42 s each on 16 vCPUs (AMD EPYC).", "rev-vdW-DF2 force constants of an adsorbate by finite differences in the DFT code (94 atoms): 347 s on 16 vCPUs (AMD EPYC)."]}